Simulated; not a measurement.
{"formula": "Y4Pt2Ga5", "space_group": "P2/m", "property": "optical response and colour of a metal", "method": {"name": "r²SCAN", "program": "dft", "known_error": "In our tests on 21 metals, its reflectance near 633 nm missed the measured one by 4 percentage points in the median, but by 19 to 28 in copper, TiN and AuAl₂, and in an earlier test by 38 in VN."}, "notes": ["The spectrum is that of independent particles, without local fields or spin–orbit coupling. The free electrons' damping isn't calculated, but taken as 0.1 eV. The transitions between bands are smeared by 0.1 eV, and their lifetimes, which would smooth peaks and dips, are left out.", "A reflectance is a flat surface's at normal incidence, and the colour is that of its mirror reflection in daylight. They and ε are means over polarisations. The film is free-standing and has that mean ε, and the sunlight is AM1.5G. The sphere is far smaller than the wavelength, and a value for a range is a mean over photon energy.", "The lowest plasmon is taken as the first energy at which ε₁ rises through zero with an ε₂ under 2, or under 5 if that zero is sharp. The strongest peak of energy loss can lie far higher. Over 8 eV ε₁ often grazes zero, so the plasmon can be many eV wide, and another zero could have counted. Its energy hasn't been tested against measurement."], "structure": {"cell": {"a": 7.06, "b": 3.615, "c": 9.209, "beta": 94.05}, "sites": [["Y", "2m", 0.2501, 0, 0.5598], ["Y", "2m", 0.3219, 0, 0.1243], ["Pt", "2n", 0.4277, 0.5, 0.3549], ["Ga", "1b", 0, 0.5, 0], ["Ga", "2n", 0.0523, 0.5, 0.2992], ["Ga", "2n", 0.3078, 0.5, 0.8413]], "relaxed_in": "r²SCAN", "starting_structure": "a guess, made by putting other elements into a known structure and scaling its cell"}, "values": {"unscreened_plasma_energy_of_free_electrons_eV": 4.19, "least_unscreened_plasma_energy_over_polarisations_eV": 3.35, "polarisation_of_plasmon_and_onset": "in the direction in which the crystal conducts best", "lowest_plasmon_eV": 13.97, "interband_onset_eV": null, "reflectance_percent": {"450 nm": 51, "550 nm": 54, "633 nm": 59, "650 nm": 60}, "permittivity_at_633_nm": {"ε1": -6.1, "ε2": 16}, "interband_ε2": {"0.5 eV": 96, "0.75 eV": 58, "1 eV": 37, "1.25 eV": 30, "1.5 eV": 23, "2 eV": 15, "3 eV": 10, "5 eV": 7.3}, "plasmonic_quality_−ε1/ε2_at_633_nm": 0.39, "colour_CIELAB": {"L*": 79, "a*": 1, "b*": 4, "C*": 4}, "sunlight_absorbed_by_an_opaque_piece_percent": 36, "daylight_through_a_10_nm_film_percent": 29, "width_of_hyperbolic_range_eV": 0.0, "absorption_of_a_small_sphere_in_water_um2_per_um3": {"400 to 700 nm": 20, "700 to 1350 nm": 4.8}, "mean_interband_ε2_from_800_to_2500_nm": 44}, "ground_state": {"method": "r²SCAN", "program": "dft", "energy_above_hull_meV_per_atom": 170, "magnetic_order": "none"}, "notes_on_the_results": {"notes": ["The free electrons' plasma energy is 4.19 eV (5.4 along b, 3.6 at 36° from c and 3.3 at 40° from a). The plasmon is given for light polarised in the direction in which the crystal conducts best. With the transitions between bands, the lowest plasmon lies at 13.97 eV, where that polarisation's ε₁ rises through zero and ε₂, with the free electrons' part, is 0.58.", "For light polarised in the direction in which the crystal conducts best, the ε₂ of the transitions between bands is already over 1 at 0.3 eV, the lowest energy that is looked at, so no onset is given. A clear window, in which it stays under 1 just above the plasmon, is looked for only where the plasmon lies under 5 eV.", "At 633 nm, depending on the polarisation, the reflectance runs from 57 to 61%, a contrast of 4 points.", "The absorption of a small sphere of it in water has no strong, clear peak between 0.5 and 5 eV, but rises to 73 μm² per μm³ by 5 eV. The sphere's plasmon needs ε₁ near −3.5 and a small ε₂.", "From 3.08 eV to 3.41 eV, ε₁ is negative for one polarisation and positive for another, and that is the widest of several such stretches. But to count as hyperbolic it has to be larger in size than ε₂ in both, and no such range is 0.05 eV wide. Within that stretch it comes nearest at 3.16 eV, where ε is −2.4 + 8.3i along b and 0.17 + 12i at 4° from a."]}, "run_times": {"this_property": ["r²SCAN single point with independent-particle optics (11 atoms, 240 k-points, 120-point k-mesh for the optics, 173 bands, k·p interpolation between the k-points): 42 s on 16 vCPUs (AMD EPYC)."]}}